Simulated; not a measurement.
{"formula": "RbVBP2O8(OH)", "space_group": "P2_1/c", "property": "magnetic ordering temperature, exchange couplings and magnons", "method": {"name": "r²SCAN+U (U = 1 eV on V) fit to collinear orders' energies, with a classical Monte Carlo", "program": "The DFT code and UppASD 6.0.2", "known_error": "On oxides and fluorides with a U it was mostly too low, and came within a quarter of the measured ordering temperature for 7 of 9 in our first test but only 1 of 11 in a second, where it gave 0.1 to 2 times the measured one, and it was far too high for a ferromagnetic iodide."}, "notes": ["These values belong to the calculated collinear order, which may well not be the real one, and another order would have others.", "The couplings are from the energies of collinear orders, with the relaxed crystal held. 15 runs were made, in cells of up to 120 atoms. The k-meshes have 8 to 18 points.", "The Curie–Weiss temperature is much rougher than an ordering temperature, and can have the wrong sign where couplings compete.", "A coupling's neighbours are the number of such pairs that an atom of its first site has, on average.", "With the same couplings, quantum spins S would have mean-field and Curie–Weiss temperatures (S + 1)/S times as large as these classical ones.", "With a U the couplings and magnons may still be too strong. Classical spins order too low, which can hide that in the temperature.", "The remaining notes are on the crystal's structure and ground state.", "In our tests on oxides, the gap in r²SCAN with a U missed measured ones by 0.5 eV on average, and was about as often too wide as too narrow.", "r²SCAN+U can choose the wrong magnetic order, or give one to a crystal that really has none."], "caution": "Some of these results are doubtful; see the notes after them.", "values": {"curie_temperature_K": 1.9, "mean_field_temperature_K": 7.6, "curie_weiss_temperature_K": 7.6, "model_keeps_the_order": true, "magnon_bandwidth_meV": 4.4, "mean_spins_with_what_they_induce_μB": {"V": 2.0}, "chief_couplings": [{"pair": "V–V", "distance_Å": 5.04, "neighbours": 1, "J_meV": 1.16}, {"pair": "V–V", "distance_Å": 5.13, "neighbours": 2, "J_meV": 0.53}, {"pair": "V–V", "distance_Å": 6.36, "neighbours": 2, "J_meV": -0.12}]}, "structure": {"cell": {"a": 9.43, "b": 8.344, "c": 9.708, "beta": 101.94}, "sites": [["Rb", "4e", 0.1886, 0.0999, 0.0644], ["V", "4e", 0.2096, 0.6511, 0.9382], ["H", "4e", 0.4016, 0.0807, 0.5082], ["B", "4e", 0.3341, 0.061, 0.6965], ["P", "4e", 0.0747, 0.5615, 0.2101], ["P", "4e", 0.4211, 0.7414, 0.721], ["O", "4e", 0.0741, 0.5148, 0.808], ["O", "4e", 0.0894, 0.6643, 0.0829], ["O", "4e", 0.1035, 0.6533, 0.3485], ["O", "4e", 0.1896, 0.0789, 0.7257], ["O", "4e", 0.315, 0.0527, 0.5409], ["O", "4e", 0.3513, 0.6314, 0.8128], ["O", "4e", 0.3595, 0.7162, 0.5653], ["O", "4e", 0.4128, 0.2071, 0.7488], ["O", "4e", 0.4112, 0.5806, 0.2649]], "relaxed_in": "r²SCAN+U (U = 1 eV on V)", "starting_structure": "a measured one from the Crystallography Open Database"}, "ground_state": {"method": "r²SCAN+U", "program": "dft", "energy_above_hull_meV_per_atom": 0, "magnetic_order": "ferromagnetic", "kind_of_order_is_decided_in_this_method": false}, "notes_on_the_results": {"notes": ["They are fitted to E = −Σ J e·e over pairs of unit vectors, so a positive J favours parallel spins. There are 7 couplings, out to 8.3 Å, which take in those of longer bonds. Of the couplings, 4 are too small to tell from none, and taken as none. The fit misses the energies by 0.01 meV per spin, where those energies span 2.2 meV per spin.", "All of one atom's couplings add up to: V +1.97 meV.", "In the model this order is stable against every small turn, so no spiral, canting or other order lies lower.", "In one direction its order has next to no stiffness, since its layers or chains are hardly coupled or since couplings cancel, and a lone layer or chain of such spins never quite orders. So the Monte Carlo's figure is only an estimate: the temperature at which the order spreads across the finite sample that was simulated, or across one of its layers. Whether and where the real crystal orders would depend on its anisotropy and on quantum fluctuations, which are left out.", "The magnons are from linear spin-wave theory without anisotropy, and some spins twist almost freely, at least in one direction, so no stiffness is given for the long waves.", "The remaining notes are on the crystal's structure and ground state.", "The magnetic order is undecided, since the lowest states are too close to rank with confidence."]}, "run_times": {"this_property": ["r²SCAN+U single point, 15 runs (spin-polarised): from 21 s (60 atoms, 18 k-points) to 58 s (120 atoms, 8 k-points) on 16 vCPUs (AMD EPYC), summing to 9.8 min.", "UppASD, classical Heisenberg Monte Carlo temperature scan with the model's ground state and spin waves (4 spins and 10 couplings per cell, supercells of some thousands of spins): 29 s on 16 vCPUs (AMD EPYC).", "Together these used 2.7 vCPU-hours."]}}